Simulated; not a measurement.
{"formula": "Li2SrGeS4", "space_group": "I-42m", "property": "point defect", "of": {"defect": "Li on Sr's site"}, "method": {"name": "r²SCAN supercell at one k-point, searched from several starting structures in PBEsol, corrected for its size, and set against HSE06's band edges", "program": "VASP 6.6.1, with our DFT code for the band edges and the permittivity, and pydefect 0.10.1 for the correction", "known_error": "This sort of defect wasn't checked systematically, but donors' levels deeper than 0.1 eV were 0.4 eV from measured ones on average, and anion vacancies' 0.6 eV, and localised holes were up to 0.8 eV too deep; formation energies were 0.5 eV off for Schottky and Frenkel pairs, nearly all in halides, and a like calculation of neutral oxygen vacancies was 0.8 eV off."}, "notes": ["Charges from +3 to −1 were calculated, in a supercell of 48 atoms whose images lie 10.2 Å apart. There, at one mean-value k-point, away from Γ, VASP relaxed 16 defect structures with PBEsol, and then, with r²SCAN, the best at each charge that the defect held. A relaxation stops, often at its first step in the second functional, once it is predicted to gain under 4 meV more in the first or 8 meV in the second, and that gain is counted. One that runs out of steps may have up to 50 meV left. The size correction (after Kumagai and Oba) uses a static permittivity of 8.7 to 9.9 by axis.", "The remaining notes are on the crystal's structure and ground state.", "The gap in r²SCAN is typically 20 to 30% too narrow, by our tests."], "caution": "Some of these results are doubtful; see the notes after them.", "values": {"host_band_gap_eV": 3.25, "stable_charges": [1, 0, -1], "transition_levels": [{"charges": "+1/0", "above_valence_band_eV": 0.27, "below_conduction_band_eV": 2.97}, {"charges": "0/-1", "above_valence_band_eV": 0.47, "below_conduction_band_eV": 2.78, "kind": "hole localised at the defect"}], "formation_energy_with_fermi_level_at_valence_band_top_eV": {"+1": 1.24, "0": 1.51, "-1": 1.98}, "formation_energy_with_fermi_level_in_mid_gap_eV": 0.36, "growth_for_these_energies": {"favours_the_defect": "most", "chemical_potentials_from_elements_at_0_K_eV": {"Li": -2.36, "Sr": -5.31}, "in_equilibrium_with": ["elemental S", "solid Li₄GeS₄ from the Materials Project", "solid Li₂GeS₃ (structure by analogy)"]}, "opposite_growth": {"chemical_potentials_from_elements_at_0_K_eV": {"Li": -2.09, "Sr": -4.14}, "in_equilibrium_with": ["elemental Ge", "solid Sr₂GeS₄ from the Materials Project", "solid SrS from the Materials Project"], "adds_to_formation_energy_eV": 0.9}, "unpaired_electrons": {"+1": 0, "0": 1, "-1": 0}, "capture_of_a_carrier": {"charge_before": 0, "captures": "electron", "zero_phonon_line_eV": 2.78, "relaxation_energy_eV": 0.62, "mean_phonon_energy_meV": 34, "huang_rhys_factor": 18.2, "classical_barrier_to_nonradiative_capture_eV": 1.87, "emission_peak_if_radiative_eV": 2.16, "emission_width_at_300_K_eV": 0.45}}, "structure": {"cell": {"a": 6.56, "c": 7.822}, "sites": [["Li", "4d", 0, 0.5, 0.25], ["Sr", "2a", 0, 0, 0], ["Ge", "2b", 0, 0, 0.5], ["S", "8i", 0.1959, 0.1959, 0.3379]], "relaxed_in": "r²SCAN", "starting_structure": "a measured one from the Crystallography Open Database"}, "ground_state": {"method": "r²SCAN", "program": "our DFT code", "energy_above_hull_meV_per_atom": 0, "magnetic_order": "none"}, "notes_on_the_results": {"notes": ["Aligned by the mean electrostatic potential, HSE06's valence-band top lies 0.44 eV below r²SCAN's, and its conduction-band bottom 0.23 eV above r²SCAN's, whose gap is 2.58 eV with the supercell's settings. Unless it is said below, a deep level stays put while those edges move, so its depth changes by that edge's shift.", "At the level (0/−1) the hole is localised on a pair of S that were 3.57 Å apart. Its energy is taken from the orbital that it empties, in the distorted cell with that orbital filled, since r²SCAN would spread it out, and moves with the valence-band top from r²SCAN to HSE06.", "At a charge of −1, it has 3 S at 2.63 to 2.68 Å and 1 Li at 3.13 Å, where Sr had 8 S at 3.09 to 3.21 Å (of which 5 S are now 3.40 to 3.88 Å away), and lies 0.8 Å off the site. At a charge of +1, it has 6 S at 2.53 to 3.39 Å, where Sr had 8 S at 3.09 to 3.21 Å (of which 2 S are now 3.67 to 4.37 Å away), and lies 0.9 Å off the site, and one S atom has moved 1.2 Å towards the defect's site, and two S have formed a bond of 2.09 Å. At a charge of 0 the defect has the localised hole. It is shared by two S, which close from 3.57 to 3.27 Å and hold 41% and 25% of its orbital.", "At a charge of 0 the defect can capture an electron from the conduction-band bottom, which frees 2.78 eV. The atoms then move, by 3.1 amu^½ Å in mass-weighted distance, and give 0.62 eV to phonons, so the emission peaks at 2.16 eV. Of that relaxation, 0.22 eV is the correction for the cell's size, mostly for the ions' polarisation beyond it. The motion and its forces are only those within the cell. By the forces that set off that motion, the phonons' mean energy is 34 meV, and so the Huang–Rhys factor is 18. That makes the band 0.34 eV wide at half its height in the cold, and 0.45 eV at 300 K. The two states' parabolas cross 1.9 eV up, which is the classical barrier to capture without light. Any error in HSE06's gap passes into these energies. Stiff modes rule the phonons' mean energy, so the Huang–Rhys factor is a lower bound. In our tests in GaN, this method's emission peaks were 0.15 to 0.9 eV too low.", "With the Fermi level less than 1.27 eV below the conduction-band bottom its energy is below zero, so it would form until it had pushed the Fermi level back.", "The charge 0 is stable by only 0.10 eV, which is within this method's error, so it may not be stable at all. This Li has no valence electron left to give once the defect's charge is −1, so at +1 the further holes are on the host's atoms. Only the nearest neighbours are listed, so longer bonds may be left out. HSE06 often makes so wide a gap too narrow, by a few tenths of an eV or, in the widest, by over 2 eV, so levels may lie further from one edge or both than is given, and one just inside the true gap may be missed. The edges' error also passes into the formation energies of charged states, and of those with a shallow or localised carrier."]}, "run_times": {"this_property": ["Our DFT code, r²SCAN single point (8 atoms, 75 k-points): 6 s on 4 vCPUs (Intel Xeon).", "Our DFT code, HSE06 single point with band energies (8 atoms, 75 k-points, bands at 3 k-points): 24 s on 16 vCPUs (AMD EPYC).", "Our DFT code, r²SCAN single point with band energies (8 atoms, 5×5×5 k-mesh, bands at 4 k-points): 5 s on 4 vCPUs (Intel Xeon).", "Our DFT code, r²SCAN DFPT Γ-point phonons, permittivity and Born charges with their ground state (8 atoms, 5×5×5 k-mesh, further k-points of its own for the field's response): 18 s on 16 vCPUs (AMD EPYC).", "pydefect, finite-size charge corrections, 30 runs: 1 to 3 s each on 4 vCPUs (AMD EPYC), summing to 60 s.", "Its runs, timed or not, include those on the perfect crystal, and any on an element, but not those behind its hull of competing phases."]}}